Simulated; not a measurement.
{"formula": "FeRuRh2", "space_group": "I4/mmm", "property": "plasma frequency and Fermi velocity", "method": {"name": "r²SCAN", "program": "The DFT code and BoltzTraP2 26.3.1", "known_error": "In our tests on 28 metals, its plasma frequencies missed the measured ones by 13% in the median and were mostly too high, most of all in the magnets Fe and FeSn, at 1.7 and 2.6 times the measured."}, "notes": ["BoltzTraP2 interpolated the bands from 1440 irreducible k-points. The sums over the Fermi surface are at 300 K, without spin–orbit coupling, averaged over magnetic domains. The plasma frequency is Drude's, unscreened. All electrons are taken to have one mean free path λ, which isn't calculated. Correlations that make electrons heavier are left out.", "These are the figures of the magnetic order that is given, and can change much with that order.", "The remaining notes are on the crystal's structure and ground state.", "r²SCAN puts the magnetic metals Cr, Fe and Co too low in energy beside many of their compounds, so one that has been made can seem unstable, most of all where that element is among its competing phases.", "r²SCAN can give a metal moments that are too large, or that the real one lacks, and can choose the wrong order."], "caution": "The crystal's structure or ground state is in some doubt; see the notes after the results.", "values": {"plasma_frequency_eV": 3.84, "rms_fermi_velocity_1e5_m_per_s": 2.8, "resistivity_times_mean_free_path_1e-16_ohm_m2": 10.5, "lowest_plasma_frequency_eV": 3.55, "highest_plasma_frequency_eV": 3.98, "resistivity_times_mean_free_path_along_best_axis_1e-16_ohm_m2": 9.97, "resistivity_times_mean_free_path_along_worst_axis_1e-16_ohm_m2": 11.6}, "structure": {"cell": {"a": 3.751, "c": 7.601}, "sites": [["Fe", "2a", 0, 0, 0], ["Ru", "2b", 0, 0, 0.5], ["Rh", "4d", 0, 0.5, 0.25]], "relaxed_in": "r²SCAN", "starting_structure": "a calculated one from the Alexandria database"}, "ground_state": {"method": "r²SCAN", "program": "dft", "energy_above_hull_meV_per_atom": 105, "magnetic_order": "antiferromagnetic"}, "notes_on_the_results": {"notes": ["The plasma frequency is 3.98 eV in the ab plane and 3.55 along c, with a root mean square of 3.84. On their own k-mesh, these sums have 0.96 states per eV and atom at the Fermi level.", "The resistivity times λ is 9.97 × 10⁻¹⁶ Ω m² in the ab plane and 11.6 along c, with a harmonic mean of 10.5.", "The remaining notes are on the crystal's structure and ground state.", "A non-collinear magnetic order, of which none was calculated, is likely to be lower.", "In its magnetic order, a distortion strains the crystal by up to 0.4% and shifts atoms by up to 0.01 Å, which is averaged out in the structure that is given."]}, "run_times": {"this_property": ["r²SCAN single point with band energies, 7 runs (8 atoms, 882 k-points, spin-polarised): from 15 s (bands at 216 k-points) to 54 s (bands at 320 k-points) on 16 vCPUs, summing to 3.8 min.", "BoltzTraP2, band interpolation and Boltzmann transport, 3 runs (8 atoms, 16 bands): from 5 s (216 irreducible k-points) to 13 s (1,440 irreducible k-points) on 4 vCPUs (Intel Xeon), summing to 24 s.", "Together these used 62 vCPU-minutes."]}}